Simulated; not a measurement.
{"formula": "C12H14Cl2N2Zn", "space_group": "C2/c", "property": "band gap", "method": {"name": "HSE06, without phonons or spin–orbit coupling, but for the values that name the coupling", "program": "dft", "known_error": "In our tests on crystals of molecules or rare-gas atoms, HSE06's gap was 2 to 4.6 eV narrower than our G₀W₀'s and 3.8 narrower than one measured band gap, though 0.3 above one edge of absorption."}, "notes": ["HSE06's band edges were sought on its k-mesh, at points where the ground state's bands lie at or near their edges, and where its own levels pointed to a narrower gap. So a place that symmetry doesn't fix is usually taken from those bands, and is only rough.", "Coordinates of k are in the reciprocal axes of the conventional cell."], "structure": {"cell": {"a": 25.267, "b": 4.708, "c": 11.412, "beta": 108.83}, "sites": [["N", "8f", 0.0589, 0.1961, 0.2084], ["H", "8f", 0.0444, 0.2465, 0.1162], ["H", "8f", 0.0629, 0.381, 0.2573], ["H", "8f", 0.086, 0.2013, 0.5727], ["H", "8f", 0.1465, 0.2705, 0.4109], ["H", "8f", 0.175, 0.4704, 0.6291], ["H", "8f", 0.2358, -0.004, 0.967], ["H", "8f", 0.2503, 0.3665, 0.8251], ["Zn", "4e", 0, 0.9587, 0.25], ["C", "8f", 0.1114, 0.0498, 0.2388], ["C", "8f", 0.1191, 0.1577, 0.6588], ["C", "8f", 0.1531, 0.1075, 0.3499], ["C", "8f", 0.1692, 0.3068, 0.6907], ["C", "8f", 0.2031, 0.0426, 0.8808], ["C", "8f", 0.2113, 0.2499, 0.8016], ["Cl", "8f", 0.0433, 0.3234, 0.912]], "relaxed_in": "r²SCAN+rVV10", "starting_structure": "a measured one from the Crystallography Open Database"}, "values": {"band_gap_eV": 4.89, "gap_type": "indirect", "valence_top_at": "near k = (0, 0.48, 0)", "conduction_bottom_at": "zone-boundary point k = (1, 0, 0)", "least_direct_gap_eV": 5.06, "least_direct_gap_at": "near k = (0, 0.42, 0)", "band_gap_with_spin_orbit_eV": 4.89}, "ground_state": {"method": "r²SCAN+rVV10", "program": "dft", "energy_above_hull_meV_per_atom": 134, "band_gap_eV": 4.11, "magnetic_order": "none"}, "notes_on_the_results": {"notes": ["Spin–orbit coupling doesn't change the gap in r²SCAN on this structure, and so is taken not to change HSE06's.", "The remaining notes are on the crystal's structure and ground state.", "Its volume ends 6% smaller than in the measured structure from which it began. The calculation leaves out thermal and zero-point expansion."]}, "run_times": {"this_property": ["HSE06 single point with band energies (62 atoms, 10 k-points, bands at 9 k-points): 70 s on 16 vCPUs (Intel Xeon).", "r²SCAN single point, 2 runs (62 atoms): 5 s (15 k-points) and 10 s (64 k-points) on 16 vCPUs (AMD EPYC).", "r²SCAN single point with band energies, 2 runs (62 atoms, 15 k-points): 10 s (bands at 45 k-points) and 11 s (bands at 49 k-points) on 16 vCPUs (AMD EPYC).", "r²SCAN+SOC single point with band energies (62 atoms, 15 k-points, with a search for the band edges over many further k-points): 23 s on 16 vCPUs (AMD EPYC).", "Together these used 34 vCPU-minutes.", "Of these, the runs added for a study of the band edges with spin–orbit coupling (methods run: r²SCAN, r²SCAN+SOC) used 16 vCPU-minutes.", "A calculation may also rest on runs that weren't added for it."]}}